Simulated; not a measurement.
{"formula": "UPd2Ge2", "space_group": "I4/mmm", "property": "plasma frequency and Fermi velocity", "method": {"name": "r²SCAN", "program": "The DFT code and BoltzTraP2 26.3.1", "known_error": "In our tests on 28 metals, its plasma frequencies missed the measured ones by 13% in the median and were mostly too high, most of all in the magnets Fe and FeSn, at 1.7 and 2.6 times the measured."}, "notes": ["BoltzTraP2 interpolated the bands from 826 irreducible k-points. The sums over the Fermi surface are at 300 K, without spin–orbit coupling, averaged over magnetic domains. The plasma frequency is Drude's, unscreened. All electrons are taken to have one mean free path λ, which isn't calculated. Correlations that make electrons heavier are left out.", "In reality an actinide's 5f bands are much changed by spin–orbit coupling and by correlation, which are left out, so these figures are only a rough guide wherever those bands reach the Fermi level.", "These are the figures of the magnetic order that is given, and can change much with that order.", "The remaining notes are on the crystal's structure and ground state.", "A partly filled 5f shell has several states in r²SCAN, and a calculation can end in one that is up to 0.1 eV per atom above the lowest, with another gap and another ranking of the magnetic orders. In our tests, r²SCAN's volumes for metals with moments on uranium ran from 4% too small to 7% too large.", "DFT can miss strong correlation in the 5f bands of uranium, so the real states at the Fermi level may be quite different.", "r²SCAN can give a metal moments that are too large, or that the real one lacks, and can choose the wrong order."], "caution": "The crystal's structure or ground state is in some doubt; see the notes after the results.", "values": {"plasma_frequency_eV": 3.25, "rms_fermi_velocity_1e5_m_per_s": 3.41, "resistivity_times_mean_free_path_1e-16_ohm_m2": 16.8, "lowest_plasma_frequency_eV": 3.0, "highest_plasma_frequency_eV": 3.7, "resistivity_times_mean_free_path_along_best_axis_1e-16_ohm_m2": 13.8, "resistivity_times_mean_free_path_along_worst_axis_1e-16_ohm_m2": 18.8}, "structure": {"cell": {"a": 4.209, "c": 10.454}, "sites": [["U", "2a", 0, 0, 0], ["Pd", "4d", 0, 0.5, 0.25], ["Ge", "4e", 0, 0, 0.3831]], "relaxed_in": "r²SCAN", "starting_structure": "a calculated one from the Materials Project"}, "ground_state": {"method": "r²SCAN", "program": "dft", "energy_above_hull_meV_per_atom": 0, "magnetic_order": "antiferromagnetic"}, "notes_on_the_results": {"notes": ["The plasma frequency is 3.00 eV in the ab plane and 3.70 along c, with a root mean square of 3.25. On their own k-mesh, these sums have 0.64 states per eV and atom at the Fermi level.", "The resistivity times λ is 18.8 × 10⁻¹⁶ Ω m² in the ab plane and 13.8 along c, with a harmonic mean of 16.8.", "The remaining notes are on the crystal's structure and ground state.", "The ground state's moments on uranium are the spins alone, without the orbital moments that spin–orbit coupling brings. The real moments on uranium, and their order, may be quite different, and in many such metals they vanish.", "In its magnetic order, a distortion strains the crystal by up to 0.8% and shifts atoms by up to 0.02 Å, which is averaged out in the structure that is given."]}, "run_times": {"this_property": ["r²SCAN single point with band energies, 6 runs (10 atoms, 480 k-points, spin-polarised): from 47 s (bands at 128 k-points) to 77 s (bands at 413 k-points) on 16 vCPUs (AMD EPYC), summing to 5.9 min.", "BoltzTraP2, band interpolation and Boltzmann transport, 3 runs (10 atoms, 18 bands): from 4 s (128 irreducible k-points) to 9 s (826 irreducible k-points) on 4 vCPUs (AMD EPYC), summing to 17 s.", "Together these used 96 vCPU-minutes."]}}